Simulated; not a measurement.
{"formula": "Rb2YNp3O12", "space_group": "P-1", "property": "magnetic ordering temperature, exchange couplings and magnons", "method": {"name": "r²SCAN linear response, with a classical Monte Carlo", "program": "The DFT code and UppASD 6.0.2", "known_error": "Our tests had too few crystals with such spins to give its error."}, "notes": ["The spins are turned slightly, with all the electrons free to relax, and the energy is mapped on E = −Σ J e·e over pairs of unit vectors, so a positive J favours parallel spins.", "The response is on a k-mesh of 100 points, with 192 empty bands and a smearing of 0.05 eV.", "The response leaves out the U with which the crystal was relaxed.", "The Curie–Weiss temperature is much rougher than an ordering temperature, and can have the wrong sign where couplings compete.", "With the same couplings, quantum spins S would have mean-field and Curie–Weiss temperatures (S + 1)/S times as large as these classical ones.", "An element's sites are numbered as they come in the structure.", "The remaining notes are on the crystal's structure and ground state.", "The ground state's moments on neptunium are the spins alone, without the orbital moments that spin–orbit coupling brings. The real moments on neptunium, and their order, may be quite different, or they may vanish.", "With spin–orbit coupling a gap in r²SCAN+U is usually too narrow, so it needn't be nearer the real one than the gap without.", "r²SCAN+U can choose the wrong magnetic order, or give one to a crystal that really has none.", "With a U, an order of the f orbitals can distort a crystal far more than it really does."], "caution": "Some of these results are doubtful; see the notes after them.", "structure": {"cell": {"a": 7.692, "b": 7.767, "c": 7.786, "alpha": 61.62, "beta": 62.35, "gamma": 61.89}, "sites": [["Rb", "2i", 0.4746, 0.344, 0.336], ["Y", "1a", 0, 0, 0], ["Np", "1b", 0, 0, 0.5], ["Np", "1c", 0, 0.5, 0], ["Np", "1d", 0.5, 0, 0], ["O", "2i", 0.07, 0.7073, 0.6654], ["O", "2i", 0.0797, 0.6635, 0.0565], ["O", "2i", 0.0837, 0.0507, 0.6642], ["O", "2i", 0.3011, 0.3253, 0.9243], ["O", "2i", 0.3169, 0.9341, 0.3035], ["O", "2i", 0.3392, 0.9253, 0.9321]], "relaxed_in": "r²SCAN+U (U = 1 eV on Np)", "starting_structure": "a calculated one from the Alexandria database"}, "values": {"curie_temperature_K": null}, "ground_state": {"method": "r²SCAN+U", "program": "dft", "energy_above_hull_meV_per_atom": 62, "magnetic_order": "ferrimagnetic"}, "notes_on_the_results": {"notes": ["Because of the f moments of Np, none of the figures below is given as a value.", "In this calculation it is an insulator. Its spins are Np2 1.01 and Np3 1.01 μB, with what they induce around them. Spin–orbit coupling is left out, and the functional describes the f moments of Np badly, so what follows may be far from the truth.", "The chief couplings in meV, each with the first atom's number of such neighbours and how their spins lie: Np2–Np3 −2.48 (2 at 3.98 Å, opposed), −0.04 (2 at 6.63 Å, opposed); Np2–Np2 −0.07 (2 at 7.77 Å, parallel); Np3–Np3 +0.07 (2 at 8.01 Å, parallel).", "All of one atom's couplings add up to: Np2 +5.02, Np3 +5.13 meV. In such a sum each counts as positive where it favours this order. The model fades them out between 7 and 14 Å, and each sum is of the faded ones, though the chief couplings are given whole. In the model, parallel spins lie 5.0 meV per spin above this order, with the structure held.", "Cooled in UppASD, the model ends in another collinear order, 0.05 meV per spin below this order. That gain is only 2.0% of the cooled state's energy. In that state the Np2–Np3 pairs at 6.63 Å that are opposed in this order have a mean cosine of +1.00, and the Np2–Np2 pairs at 7.77 Å that are parallel in this order have a mean cosine of −1.00. It differs only in how its layers are stacked, so it counts as the same.", "In a classical Monte Carlo (UppASD) it orders at 4.8 K, against 20 K in mean field. In one direction its order has next to no stiffness, since its layers or chains are hardly coupled or since couplings cancel, and a lone layer or chain of such spins never quite orders. So the Monte Carlo's figure is only an estimate: the temperature at which the order spreads across the finite sample that was simulated, or across one of its layers. Whether and where the real crystal orders would depend on its anisotropy and on quantum fluctuations, which are left out. The Curie–Weiss temperature is −19 K for these classical spins.", "Since this order isn't stable in the model, it has no magnons.", "In our tests this response put near neighbours' couplings up to about 4 meV too far in favour of the order that it started from. With couplings as weak as these, that can decide whether the order is stable, and raise its temperature and its magnons' energies and speeds.", "The remaining notes are on the crystal's structure and ground state.", "The crystal's relaxation moved far from the starting structure.", "The crystal's relaxation began in space group R-3m with 18 atoms in the primitive cell, and didn't keep that symmetry.", "Its opposed Np moments are equal, as in an antiferromagnet, and it counts as ferrimagnetic only because no symmetry relates their sites."]}, "run_times": {"this_property": ["r²SCAN single point (18 atoms, 48 k-points, spin-polarised, light settings): 50 s on 16 vCPUs (Intel Xeon).", "r²SCAN single point with exchange couplings (18 atoms, 100 k-points, spin-polarised): 12 min on 32 vCPUs (Intel Xeon).", "UppASD, classical Heisenberg Monte Carlo temperature scan with the model's ground state (2 spins and 74 couplings per cell, supercells of some thousands of spins): 26 s on 16 vCPUs (AMD EPYC).", "Together these used 6.9 vCPU-hours."]}}